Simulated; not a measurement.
{"formula": "K3Al2P3", "space_group": "P2_1/m", "property": "effective masses", "method": {"name": "r²SCAN+rVV10 without spin–orbit coupling or phonons, as the bare bands' conductivity masses, averaged over each edge's carriers at 300 K", "program": "The DFT code and BoltzTraP2 26.3.1", "known_error": "In our tests against HSE06 with spin–orbit coupling, r²SCAN's mean masses were 8% off for the electrons of 12 semiconductors and 13% off for the holes of nine, which were mostly too light."}, "notes": ["A carrier's mass is the harmonic mean over directions.", "The distance to the next band is the least at one k-point, among the states within 0.1 eV of the edge.", "Coordinates of k are in the reciprocal axes of the conventional cell.", "The remaining notes are on the crystal's structure and ground state.", "The gap in r²SCAN+rVV10 is typically 20 to 30% too narrow, by our tests."], "caution": "Some of these results are doubtful; see the notes after them.", "values": {"electron_mass_mₑ": 1.1, "electron_masses_by_direction_mₑ": {"along b": 0.64, "at 2° from c": 0.88, "at 2° from the normal to the bc plane": 7.8}, "electron_density_of_states_mass_mₑ": 1.9, "effective_density_of_conduction_states_at_300_K_per_cm3": 6.4e+19, "conduction_bottom_at": "zone-boundary point k = (0.5, 0, 0)", "distance_to_the_next_conduction_band_eV": 0.14, "hole_mass_mₑ": 1.5, "hole_masses_by_direction_mₑ": {"along b": 0.76, "at 6° from c": 1.7, "at 6° from the normal to the bc plane": 5.8}, "hole_density_of_states_mass_mₑ": 1.7, "effective_density_of_valence_states_at_300_K_per_cm3": 5.8e+19, "valence_top_at": "Γ", "distance_to_the_next_valence_band_eV": 0.24}, "structure": {"cell": {"a": 7.318, "b": 5.777, "c": 10.151, "beta": 110.19}, "sites": [["K", "2e", 0.0236, 0.25, 0.1474], ["K", "2e", 0.3633, 0.25, 0.9336], ["K", "2e", 0.9528, 0.25, 0.5833], ["Al", "4f", 0.4789, 0, 0.3435], ["P", "2e", 0.3168, 0.25, 0.467], ["P", "2e", 0.6644, 0.25, 0.2585], ["P", "2e", 0.7425, 0.25, 0.8182]], "relaxed_in": "r²SCAN+rVV10", "starting_structure": "a calculated one from the Open Quantum Materials Database"}, "ground_state": {"method": "r²SCAN+rVV10", "program": "dft", "energy_above_hull_meV_per_atom": 0, "magnetic_order": "none"}, "notes_on_the_results": {"notes": ["HSE06 puts the conduction bottom near k = (0.09, 0, −0.02), so the electrons' masses may differ from these.", "HSE06 puts the valence top near k = (0.09, 0, −0.02), so the holes' masses may differ from these."]}, "run_times": {"this_property": ["r²SCAN+rVV10 single point with band energies, 6 runs (16 atoms, 24 k-points): from 3 s (bands at 19 k-points) to 17 s (bands at 320 k-points) on 16 vCPUs, summing to 55 s.", "BoltzTraP2, band interpolation and Boltzmann transport (16 atoms, 7 bands, 564 irreducible k-points): 25 s on 4 vCPUs (Intel Xeon).", "Together these used 16 vCPU-minutes."]}}